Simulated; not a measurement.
{"formula": "Ca2Bi2O2Se3", "space_group": "C2/m", "property": "Seebeck coefficient against doping and temperature", "of": {"carriers": "electrons"}, "method": {"name": "Boltzmann equation at a constant relaxation time, on HSE06's bands with spin–orbit coupling, as our own script fitted them to its levels and r²SCAN's", "program": "The DFT code and BoltzTraP2 26.3.1", "known_error": "In our tests on 16 doped crystals with gaps under 1 eV in r²SCAN, it missed 66 measured coefficients by 20 μV/K in the median, and nine in ten by under 70."}, "notes": ["BoltzTraP2 interpolated the bands from 546 k-points that symmetry leaves distinct, and misses further points near the edges by about 1 meV.", "Each mass is that of one parabolic band with as many electrons and the same conductivity or Seebeck coefficient. Those are of the electrons alone, and count the undoped crystal's own among them.", "While one sign of carrier conducts, the coefficient depends on how the relaxation time changes with energy, and not on its length. The second set of values has scattering in proportion to the density of states, which in doped crystals missed measurements by more, nearly always falling short, and sometimes had the wrong sign.", "The highest power factor is sought among the dopings of 10¹⁷ to 10²¹ per cm³ that give the coefficient the carriers' own sign, and leave the Fermi level within 0.5 eV of the gap.", "Doping only moves the Fermi level in the static crystal's bands, which is crude at 10²¹ per cm³. Phonon drag and polarons are left out, and whether the crystal can be so doped or so heated isn't calculated.", "The remaining notes are on the crystal's structure and ground state.", "Without spin–orbit coupling, the gap in r²SCAN of a compound of Pb, Bi or Po can be far wider than the real one, as it is in PbTe and Bi₂Te₃.", "With spin–orbit coupling a gap in r²SCAN is usually too narrow, so it needn't be nearer the real one than the gap without."], "caution": "Some of these results are doubtful; see the notes after them.", "structure": {"cell": {"a": 13.262, "b": 4.004, "c": 9.269, "beta": 122.46}, "sites": [["Ca", "4i", 0.1184, 0, 0.4036], ["Bi", "4i", 0.3062, 0, 0.8638], ["O", "4i", 0.3125, 0, 0.641], ["Se", "2a", 0, 0, 0], ["Se", "4i", 0.3776, 0, 0.2923]], "relaxed_in": "r²SCAN", "starting_structure": "a calculated one, made by putting other elements into a structure from the Materials Project or the Crystallography Open Database and relaxing it with the learned potential PET-OMat"}, "values": {"net_doping_per_cm3": [1e+18, 1e+19, 1e+20, 1e+21], "seebeck_coefficient_microvolt_per_K": {"300 K": [-523, -332, -174, -57], "600 K": [-651, -454, -264, -102], "900 K": [-610, -509, -315, -134]}, "seebeck_coefficient_with_scattering_by_density_of_states_microvolt_per_K": {"300 K": [-399, -209, -76, -11], "600 K": [-537, -341, -163, -44], "900 K": [-226, -412, -228, -79]}, "seebeck_coefficient_by_axis_microvolt_per_K": {"best conducting": {"300 K": [-513, -322, -166, -53], "600 K": [-644, -446, -258, -102], "900 K": [-650, -508, -313, -138]}, "second": {"300 K": [-546, -354, -189, -61], "600 K": [-664, -467, -274, -102], "900 K": [-567, -511, -316, -127]}, "third": {"300 K": [-492, -303, -157, -73], "600 K": [-646, -450, -266, -116], "900 K": [-366, -512, -322, -144]}}, "conductivity_over_relaxation_time_1e18_per_ohm_m_s": {"300 K": [0.067, 0.66, 6.2, 46], "600 K": [0.055, 0.54, 5.3, 41], "900 K": [0.049, 0.45, 4.3, 36]}, "conductivity_over_relaxation_time_by_axis_1e18_per_ohm_m_s": {"best conducting": {"300 K": [0.13, 1.3, 12, 80], "600 K": [0.1, 1.0, 9.6, 71], "900 K": [0.087, 0.8, 7.8, 63]}, "second": {"300 K": [0.062, 0.62, 6.5, 56], "600 K": [0.059, 0.59, 5.8, 49], "900 K": [0.057, 0.5, 4.9, 41]}, "third": {"300 K": [0.005, 0.048, 0.39, 3.0], "600 K": [0.0035, 0.035, 0.33, 2.7], "900 K": [0.0039, 0.029, 0.28, 2.4]}}, "undoped_seebeck_coefficient_microvolt_per_K": {"600 K": 138, "900 K": 140}, "undoped_seebeck_coefficient_with_scattering_by_density_of_states_microvolt_per_K": {"600 K": 693, "900 K": 491}, "undoped_seebeck_coefficient_by_axis_microvolt_per_K": {"best conducting": {"600 K": 372, "900 K": 282}, "second": {"600 K": -221, "900 K": -84}, "third": {"600 K": 675, "900 K": 508}}, "undoped_conductivity_over_relaxation_time_1e18_per_ohm_m_s": {"600 K": 0.00051, "900 K": 0.024}, "undoped_conductivity_over_relaxation_time_by_axis_1e18_per_ohm_m_s": {"best conducting": {"600 K": 0.00077, "900 K": 0.037}, "second": {"600 K": 0.00065, "900 K": 0.031}, "third": {"600 K": 9.7e-05, "900 K": 0.0049}}, "undoped_carriers_of_each_sign_per_cm3": {"600 K": 3700000000000000.0, "900 K": 2e+17}, "fermi_level_above_the_conduction_band_bottom_eV": {"300 K": [-0.08, -0.02, 0.06, 0.2], "600 K": [-0.24, -0.12, 0.01, 0.18], "900 K": [-0.43, -0.25, -0.07, 0.15]}, "conductivity_mass_in_electron_masses": {"300 K": [0.42, 0.43, 0.45, 0.61], "600 K": [0.52, 0.52, 0.54, 0.69], "900 K": [0.63, 0.63, 0.65, 0.79]}, "seebeck_mass_in_electron_masses": {"300 K": [1.3, 1.3, 1.6, 1.9], "600 K": [1.7, 1.7, 1.8, 1.9], "900 K": [1.8, 1.8, 1.8, 1.7]}, "highest_power_factor_over_relaxation_time_1e10_W_per_m_K2_s": {"300 K": 21, "600 K": 50, "900 K": 68}, "doping_at_that_power_factor_per_cm3": {"300 K": 2e+20, "600 K": 4e+20, "900 K": 6e+20}, "seebeck_coefficient_at_that_power_factor_microvolt_per_K": {"300 K": -124, "600 K": -154, "900 K": -174}, "gap_of_these_bands_eV": 0.97}, "ground_state": {"method": "r²SCAN", "program": "dft", "energy_above_hull_meV_per_atom": 17, "magnetic_order": "none"}, "notes_on_the_results": {"notes": ["The bands are r²SCAN's, corrected by a fit to HSE06's own levels at 41 k-points. Near the edges the fit misses a point that is left out of it by about 2 meV, on average.", "The bands have a gap of 0.97 eV, against a gap of 0.79 eV in r²SCAN with spin–orbit coupling. HSE06 was made self-consistent on a thin k-mesh, which can widen a narrow gap by about 0.05 eV.", "Within 0.3 eV of their bottom, the conduction bands have minima at Γ (one valley) and at a point near k = (1, 0.33, 0) (2 valleys, 0.06 eV higher). Here k is in the reciprocal axes of the conventional cell. Valleys with a barrier of under 15 meV between them count as one.", "The undoped crystal's own electrons and holes change the coefficient by 10 μV/K or more up to 10¹⁸ per cm³ at 900 K, and the second set's often at heavier doping and lower temperature too. Those values hang on the gap, and on giving electrons and holes the same relaxation time.", "The undoped values hang on the gap, and the coefficient above all on the assumption that electrons and holes have the same relaxation time. At 600 K they hold only for a perfect crystal, since a real one's defects can outnumber so few carriers. At 300 K the gap is too wide for the sums to give them.", "The values without an axis are for grains of all orientations side by side. In so low a symmetry the axes are the conductivity's principal ones, which are found anew at each doping and temperature. It can conduct under 5% as well along the third as it does at best, so the coefficient there is of little use, and a few carriers of the other sign can set it."]}, "run_times": {"this_property": ["r²SCAN+SOC single point with band energies, 6 runs (9 atoms, 48 k-points): from 10 s (bands at 11 k-points) to 35 s (bands at 128 k-points) on 16 vCPUs (AMD EPYC), summing to 2.3 min.", "Gaussian-process model of a hybrid's correction to the bands, 3 runs: 1 to 2 s each on 4 vCPUs (AMD EPYC), summing to 5 s.", "HSE06+SOC single point with band energies, 2 runs (9 atoms, 24 k-points, light settings): 67 s (bands at 18 k-points) and 70 s (bands at 12 k-points) on 16 vCPUs (AMD EPYC).", "BoltzTraP2, band interpolation and Boltzmann transport (9 atoms, 4 bands, 546 irreducible k-points): 6 s on 4 vCPUs (AMD EPYC).", "BoltzTraP2, band interpolation and search for valleys (9 atoms, 4 bands, 546 irreducible k-points): 4 s on 4 vCPUs (AMD EPYC).", "Together these used 74 vCPU-minutes."]}}